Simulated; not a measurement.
{"formula": "Au2HfAl", "space_group": "Fm-3m", "property": "relaxed structure and ground state", "method": {"name": "optB86b-vdW", "program": "VASP 6.6.1", "in_general": "The crystal is relaxed with density functional theory in VASP, a plane-wave PAW code, using optB86b-vdW, a nonlocal van der Waals functional, with spin. DFT starts from a learned potential's guess (PET-MAD or PET-OMat) where that lies near the starting structure, and from the starting structure too where the guess goes far. A few collinear magnetic orders are tried wherever a moment survives, and the relaxation keeps the starting symmetry unless such an order lowers it. All this is at 0 K, for perfectly ordered crystals, without zero-point energy, spin–orbit coupling or a Hubbard U. VASP gives the energies, forces and stresses, and our own optimiser moves the atoms and the cell, with the stress corrected for the finite cutoff."}, "structure": {"cell": {"a": 6.573}, "sites": [["Au", "8c", 0.25, 0.25, 0.25], ["Hf", "4a", 0, 0, 0], ["Al", "4b", 0.5, 0.5, 0.5]], "relaxed_in": "optB86b-vdW", "starting_structure": "a calculated one from the Materials Project", "before_relaxation": {"space_group": "Fm-3m", "cell": {"a": 6.624}, "sites": [["Au", "8c", 0.25, 0.25, 0.25], ["Hf", "4a", 0, 0, 0], ["Al", "4b", 0.5, 0.5, 0.5]]}}, "values": {"volume_Å3_per_atom": 17.75, "density_g_per_cm3": 14.02, "formation_energy_eV_per_atom": -0.526, "band_gap_eV": 0.0, "magnetic_order": "none"}, "notes_on_the_results": {"notes": ["Relaxed Au₂HfAl: space group Fm-3m, 4 atoms in the primitive cell, 17.75 Å³ per atom, 14.02 g/cm³", "Neighbours: Au has 4 Hf at 2.85 Å, 4 Al at 2.85 Å and 6 Au at 3.29 Å. Hf has 8 Au at 2.85 Å and 6 Al at 3.29 Å. Al has 8 Au at 2.85 Å and 6 Hf at 3.29 Å.", "Formation energy: −0.526 eV per atom, from fcc Au (space group Fm-3m), hcp Hf (space group P6_3/mmc) and fcc Al (space group Fm-3m).", "Magnetism: no moments. No lower state came from starting with parallel spins.", "Band gap (optB86b-vdW): none, so it is a metal. The density of states at the Fermi level, averaged over about 0.1 eV, is 0.30 per eV per atom."]}, "run_times": {"this_calculation": ["VASP, optB86b-vdW single point, 3 runs (4 atoms, light settings): from 19 s (7×7×7 k-mesh) to 32 s (7×7×7 k-mesh, spin-polarised) on 16 vCPUs, summing to 79 s.", "The learned potential PET-OMat, finite-difference Hessian to precondition DFT's relaxation, 2 runs (4 atoms): 13 s each on 4 vCPUs (AMD EPYC).", "VASP, optB86b-vdW relaxation, 2 runs (4 atoms, 3 steps): 1.8 min (12×12×12 k-mesh) and 2.3 min (7×7×7 k-mesh) on 16 vCPUs (AMD EPYC).", "VASP, optB86b-vdW single point with band energies (4 atoms, 9×9×9 k-mesh, bands at 72 k-points): 45 s on 16 vCPUs (AMD EPYC).", "Together these used 1.7 vCPU-hours."]}}